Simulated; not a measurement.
{"formula": "LiNbRuSn", "space_group": "F-43m", "property": "effective masses", "method": {"name": "r²SCAN without spin–orbit coupling or phonons, as the bare bands' conductivity masses, averaged over each edge's carriers at 300 K", "program": "The DFT code and BoltzTraP2 26.3.1", "known_error": "We have no test on the edges of a gap that may lie between d levels, whose masses depend strongly on the functional."}, "notes": ["The distance to the next band is the least at one k-point, among the states within 0.1 eV of the edge.", "Spin–orbit coupling splits a degenerate valence top, and in our tests on nine cubic crystals made the holes' density-of-states mass 1.8 times lighter.", "The remaining notes are on the crystal's structure and ground state.", "In an intermetallic compound, boride, carbide or silicide of a transition metal, the gap in r²SCAN can be too wide as well as too narrow."], "structure": {"cell": {"a": 6.305}, "sites": [["Li", "4a", 0, 0, 0], ["Nb", "4c", 0.25, 0.25, 0.25], ["Ru", "4b", 0.5, 0.5, 0.5], ["Sn", "4d", 0.75, 0.75, 0.75]], "relaxed_in": "r²SCAN", "starting_structure": "a calculated one from the Alexandria database"}, "values": {"electron_mass_mₑ": 0.42, "electron_density_of_states_mass_mₑ": 0.85, "effective_density_of_conduction_states_at_300_K_per_cm3": 2e+19, "conduction_bottom_at": "X", "distance_to_the_next_conduction_band_eV": 0.94, "hole_mass_mₑ": 0.64, "hole_density_of_states_mass_mₑ": 2.6, "effective_density_of_valence_states_at_300_K_per_cm3": 1.1e+20, "valence_top_at": "L", "distance_to_the_next_valence_band_eV": 0.0}, "ground_state": {"method": "r²SCAN", "program": "dft", "energy_above_hull_meV_per_atom": 0, "magnetic_order": "none"}, "notes_on_the_results": {"notes": ["Two bands meet at the valence top, to within 5 meV."]}, "run_times": {"this_property": ["r²SCAN single point with band energies, 6 runs (4 atoms, 7×7×7 k-mesh): from 4 s (bands at 94 k-points) to 23 s (bands at 320 k-points) on 4 vCPUs (Intel Xeon), summing to 80 s.", "BoltzTraP2, band interpolation and Boltzmann transport (4 atoms, 3 bands, 471 irreducible k-points): 31 s on 4 vCPUs (AMD EPYC).", "Together these used 7.4 vCPU-minutes."]}}